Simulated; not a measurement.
{"formula": "Mg4NiPtIn2", "space_group": "P-6m2", "property": "plasma frequency and Fermi velocity", "method": {"name": "r²SCAN", "program": "The DFT code and BoltzTraP2 26.3.1", "known_error": "In our tests on 28 metals, its plasma frequencies missed the measured ones by 13% in the median and were mostly too high, most of all in the magnets Fe and FeSn, at 1.7 and 2.6 times the measured."}, "notes": ["BoltzTraP2 interpolated the bands from 264 irreducible k-points. The sums over the Fermi surface are at 300 K, without spin–orbit coupling. The plasma frequency is Drude's, unscreened. All electrons are taken to have one mean free path λ, which isn't calculated. Correlations that make electrons heavier are left out."], "structure": {"cell": {"a": 4.571, "c": 8.419}, "sites": [["Mg", "2g", 0, 0, 0.325], ["Mg", "2h", "1/3", "2/3", 0.171], ["Ni", "1a", 0, 0, 0], ["Pt", "1d", "1/3", "2/3", 0.5], ["In", "1e", "2/3", "1/3", 0], ["In", "1f", "2/3", "1/3", 0.5]], "relaxed_in": "r²SCAN", "starting_structure": "a calculated one from the Open Quantum Materials Database"}, "values": {"plasma_frequency_eV": 5.27, "rms_fermi_velocity_1e5_m_per_s": 7.7, "resistivity_times_mean_free_path_1e-16_ohm_m2": 14.4, "lowest_plasma_frequency_eV": 3.87, "highest_plasma_frequency_eV": 5.85, "resistivity_times_mean_free_path_along_best_axis_1e-16_ohm_m2": 12.2, "resistivity_times_mean_free_path_along_worst_axis_1e-16_ohm_m2": 22.3}, "ground_state": {"method": "r²SCAN", "program": "dft", "energy_above_hull_meV_per_atom": 27, "magnetic_order": "none"}, "notes_on_the_results": {"notes": ["The plasma frequency is 5.85 eV in the ab plane and 3.87 along c, with a root mean square of 5.27. On their own k-mesh, these sums have 0.34 states per eV and atom at the Fermi level.", "The resistivity times λ is 12.2 × 10⁻¹⁶ Ω m² in the ab plane and 22.3 along c, with a harmonic mean of 14.4."]}, "run_times": {"this_property": ["r²SCAN single point with band energies, 2 runs (8 atoms, 405 k-points): 22 s (bands at 56 k-points) and 28 s (bands at 135 k-points) on 4 vCPUs (AMD EPYC).", "r²SCAN single point with band energies, 3 runs (8 atoms, 405 k-points): from 12 s (bands at 264 k-points) to 17 s (bands at 320 k-points) on 16 vCPUs (AMD EPYC), summing to 46 s.", "BoltzTraP2, band interpolation and Boltzmann transport, 3 runs (8 atoms, 6 bands): from 9 s (264 irreducible k-points) to 16 s (135 irreducible k-points) on 4 vCPUs (AMD EPYC), summing to 37 s.", "Together these used 18 vCPU-minutes."]}}